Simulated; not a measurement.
{"formula": "HfCo2RuB", "space_group": "P4/mmm", "property": "Bader charges", "method": {"name": "r²SCAN, with Bader's analysis of the density", "program": "our DFT code", "known_error": "In our tests on over 100 crystals, our DFT code's and VASP's mean charges of an element differed by 0.01 e in the median, and by about 0.3 e at most, in perchlorates, where our DFT code's match a calculation with all the electrons."}, "notes": ["A Bader charge is not an oxidation state: in a salt it's usually smaller, and in an alloy it also counts how the atoms share the space.", "Our own script averages the atoms' charges, and gives any maximum of the density on a bond between two like atoms of a non-metal or metalloid to those atoms.", "Electrons between the atoms, as in an electride, count as an atom's unless the density has a maximum there.", "The values leave out spin–orbit coupling.", "The remaining notes are on the crystal's structure and ground state.", "r²SCAN puts the magnetic metals Cr, Fe and Co too low in energy beside many of their compounds, so one that has been made can seem unstable, most of all where that element is among its competing phases.", "r²SCAN can give a metal moments that are too large, or that the real one lacks, and can choose the wrong order."], "caution": "The crystal's structure or ground state is in some doubt; see the notes after the results.", "values": {"mean_charges_e": {"Hf": 1.74, "Co": -0.28, "Ru": -0.76, "B": -0.43}, "mean_basin_volumes_Å3": {"Hf": 12.6, "Co": 12.4, "Ru": 16.7, "B": 7.0}}, "structure": {"cell": {"a": 3.884, "c": 4.051}, "sites": [["Hf", "1a", 0, 0, 0], ["Co", "2e", 0, 0.5, 0.5], ["Ru", "1c", 0.5, 0.5, 0], ["B", "1d", 0.5, 0.5, 0.5]], "relaxed_in": "r²SCAN", "starting_structure": "a calculated one from the Alexandria database"}, "ground_state": {"method": "r²SCAN", "program": "our DFT code", "energy_above_hull_meV_per_atom": 117, "magnetic_order": "antiferromagnetic", "kind_of_order_is_decided_in_this_method": false}, "notes_on_the_results": {"notes": ["The remaining notes are on the crystal's structure and ground state.", "The magnetic order is undecided, since the lowest states are too close to rank with confidence."]}, "run_times": {"this_property": ["Our DFT code, r²SCAN single point with Bader charges (10 atoms, 726 k-points, spin-polarised): 81 s on 4 vCPUs (AMD EPYC)."]}}